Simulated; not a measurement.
{"property": "adsorption energy", "adsorbate": "C4F8", "adsorbate_name": "octafluorocyclobutane", "adsorbate_formula": "C4F8", "surface": "bare MgO(100)", "series": ["Adsorption of the fluorocarbons on bare MgO(100), changing the carbon frame", "Adsorption of C4F8 on bare oxides, changing the oxide"], "definition": "The energy of the slab with one adsorbate, less those of the relaxed clean slab and the free adsorbate, so that a negative one means binding. It has no zero-point, thermal or spin–orbit term.", "method": "Plane-wave PAW DFT, with a dipole correction and Gaussian smearing of 0.01 eV, extrapolated to none. r²SCAN+rVV10 relaxed the slabs at a cutoff of 570 eV with the Γ point. rev-vdW-DF2, RPBE-D3, HSE06-D3 and ωB97M-V are self-consistent single points on those structures, at 510 eV (570 for ωB97M-V). D3 is the dftd3 library's, with zero damping for RPBE and Becke–Johnson damping for HSE06. The free adsorbate is in a box, at Γ, relaxed from a conformer that the learned potential OrbMol chose. The DFT code's cutoffs are the middle of a smooth edge, and its single points have its search for lower electronic states. The slab's runs have no spin, and that with the adsorbate was tested for a magnetic state.", "slab": "The slab was cut from the bulk crystal, with 3 planes, of which the lowest is held. Its back is bare and relaxed. Its cell has 48 Mg and 48 O, and one adsorbate on one side, which is 0.71 per nm².", "search": "The learned potential PET-MAD with D3 and another learned potential proposed poses from 240 starts and 48 further moves. DFT took a few steps in 10 trials, and went on to relax 3. The search was for the whole molecule, and didn't look for its reactions, whose products may lie much lower. Starts were put in contact, so a barrier may lie between the gas and a structure here.", "known_errors": "Against 25 measured energies of small molecules on bare MgO, TiO₂ and ZnO, r²SCAN+rVV10 passed our check. It missed them by 0.12 eV on average (20% of their mean), always binding too strongly, and changes between like cases by 0.08 eV (23%). The other methods' errors in the energies were 9% in rev-vdW-DF2, 17% in RPBE-D3, 24% in HSE06-D3 and 19% in ωB97M-V. None of those adsorbates had F, so this case counts as unchecked. In 76 adsorptions of molecules on silicon and, less often, its oxide and nitride, mostly weak ones, the mean differences from our values corrected to CCSD(T) were 8% (0.05 eV) for r²SCAN+rVV10, 10% for rev-vdW-DF2, 12% for ωB97M-V, 15% for RPBE-D3 and 17% for HSE06-D3. In 70 random cases, two searches that were at least as thorough as this one differed by over 0.05 eV in five (by up to 1.2 eV, or about 50%), and in a sixth only one of them found a minimum with the molecule whole. So a lower structure is missed in a few per cent or more. In 25 cases, 1.3 to 2 times the area moved the energy by 0.02 eV on average (1%), and 0.19 at most. In 27 cases on nine crystalline faces, a slab half as thick again moved it by 0.01 eV on average (1%) and 0.08 at most, but on rutile TiO₂(110) the thickness moved it by up to 0.3 eV (12%).", "adsorption_energy_eV": {"r²SCAN+rVV10": -0.57, "rev-vdW-DF2": -0.34, "RPBE-D3": -0.27, "HSE06-D3": -0.5, "ωB97M-V": -0.56}, "agreement": "The 5 functionals agree on the sign. They span 0.30 eV, or 53% of r²SCAN+rVV10's value.", "log10_of_the_desorption_rate_per_s": {"about": "Only an estimate, which takes the binding energy for the barrier. Its prefactor of 1e16 per second is assumed, and could be off by two or three powers of ten. Each 0.1 eV of error in the energy is about another, and r²SCAN+rVV10 mostly binds too strongly, so the true rate is probably higher, and may lie outside the range. A reaction may come first.", "150 °C": {"r²SCAN+rVV10": 9, "range_over_the_functionals": [9, 13]}, "300 °C": {"r²SCAN+rVV10": 11, "range_over_the_functionals": [11, 14]}}, "in_r²SCAN+rVV10": {"geometry": {"about": "A bond here is a distance within 0.4 Å of the sum of two covalent radii, or 0.3 Å with H, and a partial one within about 0.7 Å.", "binding": "Its F is near enough to the surface's Mg for a long or partial bond.", "bonds_to_the_surface": {"adsorbate F (which had bonds to 1 C) to surface Mg (which had bonds to 5 O)": {"ang": [2.52], "bond_index_ICOBI": [0.03]}}, "height_of_its_lowest_F_over_the_outermost_Mg_and_O_ang": 2.48, "largest_move_in_the_slab_but_for_H_ang": {"O": 0.02}, "shortest_distance_to_its_periodic_images_ang": 9.18}, "parts_of_the_energy_eV": {"straining_the_slab": 0.0, "straining_the_adsorbate": 0.02, "joining_the_two_in_those_shapes": -0.59}, "rVV10's_term_within_the_whole_eV": -0.31, "bader_charges_e": {"net_on_the_adsorbate's_atoms": -0.09, "at_its_closest_bonds_before_and_after": {"adsorbate F (which had bonds to 1 C)": [-0.66, -0.68], "surface Mg (which had bonds to 5 O)": [1.74, 1.75]}}, "dipole_of_the_free_adsorbate_debye": 0.0, "shift_of_the_vacuum_level_on_adsorption_eV": -0.2, "other_relaxed_structures": [{"binding": "Its F is near enough to the surface's Mg for a long or partial bond.", "closest_bonds": ["adsorbate F (which had bonds to 1 C) to surface Mg (which had bonds to 5 O), 2.56 Å"], "energy_from_the_same_zero_eV": -0.49}], "structure": {"about": "In Å, from the slab's nearest atom, with z along the outward normal.", "cell_ang": [[11.866, 0.0, 0.0], [0.0, 11.866, 0.0], [0.0, 0.0, 25.0]], "adsorbate": ["F 0.15 -0.37 2.49", "C 0.70 -1.47 3.02", "F 0.14 -2.58 2.52", "C 0.70 -1.46 4.60", "F 0.19 -0.33 5.12", "F 0.12 -2.52 5.15", "C 2.27 -1.50 4.60", "F 2.77 -2.62 5.13", "F 2.84 -0.43 5.15", "C 2.27 -1.49 3.02", "F 2.83 -0.38 2.52", "F 2.82 -2.59 2.50"], "nearest_atoms_of_the_slab": ["Mg 0.00 0.00 0.00", "Mg 2.98 -2.98 0.00", "Mg 2.98 0.00 0.00", "Mg 0.00 -2.98 0.00", "O 1.49 -1.49 0.05", "O -1.48 -1.49 0.03", "O 4.46 -1.49 0.03", "O 1.49 1.48 0.03", "O 1.49 -4.46 0.03", "O -1.48 1.48 0.04", "O 4.46 -4.46 0.04", "O 4.46 1.48 0.04", "O -1.48 -4.46 0.04"]}}, "orbital_levels_from_the_vacuum_eV": {"about": "A thin slab's edges differ from a thick crystal's, and may be those of either face. An empty level within 1.2 eV of the vacuum is left out.", "r²SCAN+rVV10": {"clean_slab_over_the_whole_zone": {"highest_filled": -5.45, "lowest_empty": -1.36}, "free_adsorbate": {"highest_filled": -8.22, "lowest_empty": -1.9}, "with_the_adsorbate_on_the_mesh": {"highest_filled": -5.25, "lowest_empty": -2.28, "shares_of_those_on_the_adsorbate": [0.0, 0.98]}}, "HSE06": {"clean_slab_over_the_whole_zone": {"highest_filled": -6.1, "lowest_empty": -1.22}, "free_adsorbate": {"highest_filled": -9.23, "lowest_empty": -1.52}, "with_the_adsorbate_on_the_mesh": {"highest_filled": -5.93, "lowest_empty": -1.83, "shares_of_those_on_the_adsorbate": [0.0, 0.98]}}}, "runs_below": "They are those on the slab with its adsorbate, and any that ran out of memory. The references' had like inputs, and are left out with their warnings. The first steps were stopped after six on purpose, which the DFT code can call a failure.", "run_times": ["relaxations with a learned potential, and not DFT (108 atoms): 28 s on one shared H100.", "search for poses with the learned potential PET-MAD-S 1.6.0 and D3 (108 atoms): 1,210 s on 16 vCPUs (AMD EPYC).", "r²SCAN+rVV10 first steps from several poses in the DFT code, 3 runs (108 atoms): 195 to 377 s each on 8 vCPUs (AMD EPYC, Intel Xeon).", "r²SCAN+rVV10 relaxation (108 atoms): 121 s on 8 vCPUs (AMD EPYC).", "r²SCAN+rVV10 single point, 2 runs (108 atoms): 98 to 401 s each on 8 vCPUs (AMD EPYC, Intel Xeon).", "rev-vdW-DF2 and RPBE single points (108 atoms): 102 s on 8 vCPUs (Intel Xeon).", "HSE06 single point (108 atoms): 592 s on 8 vCPUs (Intel Xeon).", "ωB97M-V single point (108 atoms): 3,089 s on 8 vCPUs (Intel Xeon)."]}